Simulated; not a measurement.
{"formula": "La2Si3O9", "space_group": "P6_3/m", "property": "refractive index and optical absorption", "method": {"name": "r²SCAN by independent particles, moved to HSE06's gap, without excitons, local fields, phonons or spin–orbit coupling", "program": "dft", "known_error": "In our tests on 54 crystals with direct gaps over 1.2 eV, it missed the refractive index measured below the gap by 3% on average, while Abbe numbers were about a quarter too high, and absorption near the edge was often only half the measured."}, "notes": ["r²SCAN misplaces the f levels of La, so the transitions from or to them are unreliable.", "The onsets share the error of HSE06's gap. In our tests on 19 crystals other than halides to which it gave over 6 eV, HSE06 missed the measured gap, mostly an edge of absorption, by 0.65 eV on average, and was usually too narrow.", "Coordinates of k are in the reciprocal axes of the conventional cell.", "The remaining notes are on the crystal's structure and ground state.", "The gap in r²SCAN is typically 20 to 30% too narrow, by our tests."], "caution": "The crystal's structure or ground state is in some doubt; see the notes after the results.", "values": {"refractive_index_at_long_wavelengths": 1.69, "electronic_permittivity": 2.84, "refractive_index_at_589_nm": 1.7, "birefringence_at_long_wavelengths": 0.001, "birefringence_at_589_nm": 0.001, "abbe_number": 60, "onset_of_direct_absorption_at_1_per_μm_eV": 6.49, "onset_above_band_gap_eV": 0.38, "onset_of_direct_absorption_at_10_per_μm_eV": 7.12, "direct_absorption_at_589_nm_per_μm": 0, "efficiency_of_an_ideal_solar_cell_0.5_μm_thick_by_direct_absorption_percent": 0.0}, "structure": {"cell": {"a": 6.786, "c": 10.162}, "sites": [["La", "4f", "1/3", "2/3", 0.0271], ["Si", "6h", 0.2738, 0.0398, 0.25], ["O", "6h", 0.0337, 0.7938, 0.25], ["O", "12i", 0.0418, 0.6362, 0.6175]], "relaxed_in": "r²SCAN", "starting_structure": "a calculated one from the Materials Project"}, "ground_state": {"method": "r²SCAN", "program": "dft", "energy_above_hull_meV_per_atom": 43, "magnetic_order": "none"}, "notes_on_the_results": {"notes": ["Every transition is moved up by 1.30 eV, which makes the least direct gap 6.31 eV, as in HSE06. The band gap in HSE06 is 6.11 eV, and without phonons nothing is absorbed between the two.", "The transition across r²SCAN's least direct gap, at a point near k = (0.28, 0.33, 0), is forbidden or nearly so: its Kane energy 2|p|²/m is under 0.01 eV. The first transition at that point whose mean Kane energy is 1 eV or more lies 2.93 eV higher.", "The polarisations' onsets lie close together: their spread, from where one reaches 1 per μm to where all do, is 0.05 eV.", "Up to 13 eV, the mean ε₂, smoothed, has peaks of 2.8 at 9.6 eV, 3.7 at 10.9 eV and 3.4 at 12.8 eV.", "The remaining notes are on the crystal's structure and ground state.", "Learned potentials relaxed some other structures of this formula and put them higher, and DFT didn't calculate them, so one may still be lower."]}, "run_times": {"this_property": ["HSE06 single point with band energies (28 atoms, 18 k-points, bands at 1 k-point): 50 s on 16 vCPUs (AMD EPYC).", "r²SCAN single point with independent-particle optics, 2 runs (28 atoms, 48 k-points): 12 s (1 k-point for the optics, 102 empty bands) and 4.7 min (134 empty bands) on 4 vCPUs (AMD EPYC).", "Together these used 33 vCPU-minutes."]}}